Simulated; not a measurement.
{"film": "amorphous In–Ga–Zn oxide (In:Ga:Zn = 3:1:2)", "defect": "two H in an oxygen vacancy", "method": "Plane-wave PAW DFT in VASP 6.6.1, with the potentials In_d, Ga_d_GW, Zn, O and H, at 450 eV, in a periodic amorphous cell of about 72 metal atoms, made self-consistent at the one k-point (¼, ¼, ¼). Each run begins with a rough one in PBEsol, which in a charged cell gives a BRMIX warning, as it starts from neutral atoms. Every run is a single point at a structure that r²SCAN relaxed in our DFT code, in a cell that a learned potential had quenched. A defect's structure is a minimum from a search about one site. It needn't be the lowest there, nor its charge the stable one. The cell has one defect for about 100 O, and a uniform background cancels any charge. Its O are matched to the perfect film's by the least movement, which also names any vacant site, and a distance from the defect is from the nearest of that site and its H. r²SCAN and LAK are meta-GGAs, and HSE06 is a screened hybrid. A shift is a core electron's binding energy, as XPS sees it, less its element's mean in the perfect cell. An initial-state shift has no hole, and is that of the depth of r²SCAN's 1s level, for the metals too. A shift with the hole comes from the cost in total energy of taking an electron from one atom's O 1s, In 3d, Ga 2p or Zn 2p shell and out of the cell, while the valence electrons relax, without spin, and the atoms and the other core electrons are held. That cost less the 1s level's depth is set against its mean over eight O, or two atoms of that metal, drawn at random from the perfect cell, and the difference is added to the initial-state shift. A defect's cell is aligned with the perfect one on the levels of the half of the atoms that lie furthest from the defect. The atoms described are any hydroxyl's O, the nearest metal to any H on metal and, where electrons are trapped, the nearby metal or pair of metals whose spheres gain most s electrons in r²SCAN. Beside an H, those must also match the metals that hold the electrons in our DFT code. If that leaves no O or no metal, the most changed one is added, which is that within 4 Å whose 1s level the defect moves most, up or down. In, Ga and Zn count as bonded to O within 2.65, 2.35 and 2.5 Å, and to H within 2.45, 2.2 and 2.25, and H to O within 1.3.", "film's_making": "The film is modelled by 7 cubic, periodic and stoichiometric cells of 168 atoms, with no surface and no hydrogen of their own. A learned potential cooled each from a melt, at 10 K/ps from 1,900 to 700 K, at no pressure. 1 more of this film's cells was dropped for beginning to crystallise. r²SCAN relaxed the cells to zero pressure, though a cube keeps a shear stress of about 1 GPa, and aged them: it put a vacancy (neutral, and +2) or a proton at each O, or a hydride beside each metal atom, relaxed, undid that and relaxed again, and kept any form that was over 0.04 eV lower with no O–O or metal–metal bond. A wider search can still find lower ones. A sputtered or ALD film isn't made so, and its structure may differ.", "known_errors": "An initial-state shift can have the wrong sign beside a defect: in our first 450 or so defects, r²SCAN's hole added 0.4 to 1.0 eV at a hydroxyl, and took 0.3 to 1.0 eV from a metal with trapped electrons, 0.2 ± 0.1 from a hydride's metal and 0.1 ± 0.2 from an O beside a vacancy. Beside a charged defect that was alone, with no free carriers, the shifts would be roughly 0.2 eV higher for each positive charge and lower for each negative one, which can be 100% of them, and that isn't added. The few drawn atoms leave the zero of the shifts with a hole unsure by about 0.04 eV, or 8% of a shift of 0.5 eV. In five defects' cells, a cutoff of 600 eV or four k-points moved r²SCAN's shifts by at most 0.01 eV, or 2% of their mean size. Between gases, such shifts were within about 5% of those of PySCF with all electrons, though each metal had only two or three gases. No larger cell was tried, and no second code has repeated a film.", "lab_check": "Against hydroxyls' measured O 1s shifts in eight crystalline hydroxides and oxyhydroxides, r²SCAN's were 14% (0.16 eV) off on average, mostly too small, which passes our bar of 25%. LAK's and HSE06's were 12% off. In amorphous InGaZnO₄, ZnGa₂O₄ and ZnAl₂O₄, seven separations of O 1s from a metal's line, less the same in that metal's own oxide, were 92% (0.23 eV) off in r²SCAN, which misses that bar, though the sources themselves scatter by 0.1 to 0.3 eV. The shifts of metal–metal bonds in GaSe and InSe had the right sign and were 33% too small, but are too few for a test. No shift at a vacancy or a hydride was checked.", "series": "XPS shifts: pairs of H in oxygen vacancies in amorphous In–Ga–Zn oxide (In:Ga:Zn = 3:1:2)", "cell": {"name": "cell 6, site 148", "atoms_with_no_defect": "In36 Ga12 Zn24 O96", "side_Å": 12.86, "film's_density_g/cm³": 6.19}, "charge": "+2", "hydrogen_is": "one H on metal and a hydroxyl", "metals_about_the_vacant_site_in_the_perfect_film": "InZn2", "atoms_within_4_Å_of_the_defect_or_described_below,_by_their_numbers_in_this_cell,_xyz_in_Å": "the vacant site: 0.16 0.23 -0.11; H 167: 0.00 0.00 0.00; H 168: -1.71 -2.36 -0.78; O 77: -1.85 -3.03 -0.06; O 82: -1.69 -1.39 -2.20; Zn 58: -1.46 0.14 -1.11; Zn 71: -0.60 0.31 1.75; In 10: 1.63 -1.29 -0.06; In 33: -0.89 -4.64 -1.17; Zn 50: -0.80 -2.72 1.52; O 135: 0.69 -2.93 -1.16; Ga 45: -3.55 -1.48 -2.36; O 120: -4.39 -2.12 -0.89; In 16: -3.62 -1.50 1.00; O 125: 0.94 -2.06 1.80; O 83: -1.59 1.96 -1.66; O 72: -3.05 0.22 0.00; O 108: -1.26 2.13 1.83; In 14: 0.31 -2.21 -3.08; O 73: -1.85 -1.14 2.18; O 100: 3.22 0.21 0.26; O 154: -0.81 -4.03 -3.29; O 141: 2.16 2.01 -1.81; O 139: 2.19 -1.00 -2.29; O 143: 2.11 2.32 1.37; In 11: 0.22 2.80 -2.10; O 158: 0.80 0.29 3.20; Ga 37: 3.05 2.05 -0.21; O 76: -2.90 -5.47 -1.86; O 101: 0.46 0.98 -3.58; O 86: -4.40 -3.42 1.42; Ga 40: 2.21 0.67 -3.11; Zn 67: -2.92 2.18 0.52; O 165: -3.84 -2.63 -3.81; O 97: -1.73 -5.86 0.62; O 75: 0.00 4.04 -0.36; In 25: 0.46 3.54 1.82; In 12: 2.88 0.77 2.60; In 8: -3.01 -4.79 2.02; Ga 42: 0.72 -1.54 3.57; O 114: -1.07 -4.23 2.68", "atoms": [{"line": "O 1s of atom 77", "is": "a hydroxyl's O", "neighbours_(and_how_many_O_each_metal_has)": "Zn at 1.92 Å (4 O), In at 2.18 Å (7 O), In at 2.57 Å (6 O); H at 0.993 Å", "from_the_defect_Å": 0.99, "in_the_perfect_film": "Zn at 1.88 Å (4 O), In at 2.14 Å (7 O), In at 2.26 Å (6 O), In at 2.28 Å (6 O)", "moved_from_there_Å": 0.46, "initial-state_shift_in_r²SCAN_eV": 0.63, "of_which_the_change_from_the_perfect_film_eV": 1.02, "shift_with_the_hole_eV": {"r²SCAN": 1.26, "LAK": 1.4, "HSE06": 1.26}}, {"line": "Zn 2p of atom 58", "is": "the nearest metal to an H on metal", "neighbours": "O at 1.90, 1.90 and 1.94 Å; H at 1.84 Å; nearest metal Ga at 2.92 Å", "from_the_defect_Å": 1.84, "in_the_perfect_film": "O at 1.90, 1.93, 1.97 and 1.99 Å; nearest metal Ga at 2.89 Å", "moved_from_there_Å": 0.11, "initial-state_shift_in_r²SCAN_eV": 0.77, "of_which_the_change_from_the_perfect_film_eV": 1.16, "shift_with_the_hole_eV": {"r²SCAN": 0.43, "LAK": 0.45, "HSE06": 0.45}}], "other_atoms_within_4_Å": {"columns": "the atom (and its neighbours), its distance from the defect in Å, its initial-state shift in r²SCAN, and the change in that from the perfect film, in eV", "rows": ["O 82 (InGaZn) 1.72 0.22 0.45", "Zn 71 (3 O and 1 H, was 4 O) 1.88 1.10 1.09", "In 10 (5 O and 1 H, was 6 O) 2.08 0.66 0.75", "In 33 (7 O) 2.46 0.15 0.03", "Zn 50 (4 O) 2.50 0.22 0.17", "O 135 (In3Zn) 2.50 -0.06 0.10", "Ga 45 (4 O) 2.58 0.04 0.19", "O 120 (In2Ga) 2.70 -0.39 0.09", "In 16 (6 O) 2.75 -0.05 0.23", "O 125 (InGaZn) 2.89 0.14 0.20", "O 83 (InGaZn, was InGaZn2) 2.91 0.39 0.25", "O 72 (InZn3) 3.01 -0.37 0.16", "O 108 (InGaZn2) 3.06 0.61 0.22", "In 14 (6 O) 3.07 0.15 0.09", "O 73 (In2Zn2) 3.07 0.24 0.27", "O 100 (In3Ga) 3.08 0.64 0.23", "O 154 (In4) 3.14 0.06 0.09", "O 141 (InGa2) 3.17 0.80 0.05", "O 139 (In3Ga) 3.22 0.99 0.18", "O 143 (In2Ga) 3.22 0.12 0.02", "In 11 (5 O) 3.25 0.46 0.06", "O 158 (InGaZn2) 3.31 0.58 0.14", "Ga 37 (4 O) 3.41 0.30 0.02", "O 76 (In4) 3.50 -0.35 -0.05", "O 101 (InGa2) 3.57 0.17 0.01", "O 86 (In4) 3.64 0.01 0.21", "Ga 40 (4 O) 3.66 0.43 0.02", "Zn 67 (5 O, was 6 O) 3.68 -0.26 0.07", "O 165 (In3Ga) 3.72 0.97 0.10", "O 97 (In4, was In4Zn) 3.78 -0.12 0.23", "O 75 (In3Ga) 3.83 0.01 0.05", "In 25 (6 O) 3.84 -0.26 -0.02", "In 12 (6 O) 3.88 0.26 0.04", "In 8 (5 O, was 6 O) 3.93 0.22 0.29", "Ga 42 (4 O) 3.95 0.21 0.10", "O 114 (In3Zn) 3.99 0.25 0.37"]}, "initial-state_shifts_in_r²SCAN_of_the_cell's_94_O_other_than_a_hydroxyl's": {"mean_change_from_the_perfect_film_of_the_21_within_4_Å_eV": 0.16, "greatest_eV": {"here": 1.0, "at_the_same_sites_in_the_perfect_film": 1.0}, "number_over_+0.8_eV": {"here": 4, "at_the_same_sites_in_the_perfect_film": 3}}, "rough_addition_to_the_shifts_beside_the_defect_if_it_were_alone,_with_no_background_or_free_carriers,_as_a_point_charge_in_the_film's_calculated_static_permittivity_eV": 0.38, "mean_seconds_for_one_hole_on_16_vCPUs,_with_the_last_two_starting_from_r²SCAN's_orbitals": {"the start in PBEsol": 278, "r²SCAN": 460, "LAK": 558, "HSE06": 3202}, "run_times": ["r²SCAN ground state, with core levels and field gradients, in VASP, 2 runs (168 to 169 atoms): 606 to 914 s each on 16 vCPUs (AMD EPYC, Intel Xeon).", "single points with a core hole in r²SCAN, then LAK, then HSE06, in VASP, 2 runs (169 atoms): 3,813 to 5,185 s each on 16 vCPUs (AMD EPYC).", "LAK ground state, with core levels and field gradients, in VASP (169 atoms): 481 s on 16 vCPUs (AMD EPYC).", "HSE06 ground state, with core levels and field gradients, in VASP (169 atoms): 3,272 s on 16 vCPUs (AMD EPYC)."]}